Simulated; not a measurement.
{"material": "amorphous SiO₂/largely crystalline HfO₂ with an oxide layer of 50% Ca and 50% La, at 3.6×10¹⁴ cations/cm²", "family": "thinner and thicker dipole layers between amorphous silica and largely crystalline hafnia", "design": {"dopant": "Ca", "codopant": "La", "share": 50, "cations": 4}, "added_cations_1e14_per_cm2": {"Ca": 1.81, "La": 1.81}, "method": "Learned potentials made this structure. NEP89 quenched the two films, and PET-MAD relaxed them, and then, with every mass set to 25 u, melted the middle of the stack at 5000 K, held it at 3200 K for 4.5 ps, cooled it to 1400 K in 9 ps and then to 100 K, and relaxed it. r²SCAN at 500 eV (PAW, Γ point, dipole correction) then relaxed it for up to 12 steps, towards 0.12 eV/Å. Atoms tagged 0 stayed where the potentials put them, and those tagged 2 moved as one body. The undoped stacks' and crystalline oxides' values were calculated beforehand in the DFT code, with the same PAW files. A threshold shift is the vacuum step of a blank, which is the same stack with a layer of HfO₂, less this stack's. The blank's layer has as many cations as this one. What HSE06 adds to the blank is taken from a blank with eight. No cell was tested for whether bonds still join the silica to the hafnia.", "check_against_measurements": "At this dose the method failed its check. With La, Al and Y, mean shifts from the blank were 0.165 V off, where predicting no shift gives 0.166, though the three came out in the measured order. From the stack with no layer, which wasn't the check's zero, they were 0.05 V off. The measured values were interpolated or scaled from other doses, and the other elements and quantities are unchecked at this one. No measured shift was compared for Ca. Measured with La alone, in other stacks: −55 mV for each 10¹⁴/cm² (Suarez-Segovia et al., IEEE Electron Device Letters), and −0.35 V from a cap of unknown dose (Sato et al., VLSI Symposium 2008).", "limits": "There is no silicon channel, gate metal or fixed charge, and the layer was put at the interface by hand. The potentials have no explicit long-range electrostatics. PET-MAD's energies favour large dipoles more than r²SCAN's do, so it probably exaggerates differences between layers. The slab's free faces can set its gap. The melt's height is fixed by an assumed volume for each oxide, which the added thickness mostly repeats.", "note": "This is one small glass. Its step scatters from glass to glass by 0.6 to 1.2 V, depending on the layer, so only the mean of many is a prediction. A state's shares are as the DFT code divides it among the atoms, and another division would give other shares.", "zero_of_the_shifts": "The blank only adds HfO₂ to HfO₂, which should shift nothing, yet its vacuum step lies 0.21 ± 0.05 V from that of the stack with no layer, for an unknown cause. So the zero of these shifts is unsure by about that much, and those from the blank were mostly more negative than the measured ones.", "threshold_shift_of_all_cells_V": {"mean": -0.35, "standard_error": 0.078, "cells": 127, "mean_from_the_stack_with_no_layer": -0.136}, "r2SCAN": {"vacuum_step_hafnia_less_silica_eV": -1.07, "slab_gap_eV": 4.223, "highest_filled_state_shares": {"Si": 0.0, "O": 0.95, "Hf": 0.05, "Ca": 0.0, "La": 0.0}, "lowest_empty_state_shares": {"Si": 0.0, "O": 0.41, "Hf": 0.43, "Ca": 0.0, "La": 0.15}, "threshold_shift_V": -0.865, "largest_force_left_eV_per_angstrom": 0.081, "dopants": {"Ca": {"effective_coordination_number": 4.7, "oxygen_bond_angstrom": 2.336, "share_of_its_oxygens_on_Si": 0.78, "share_of_its_oxygens_on_Hf": 0.67}, "La": {"effective_coordination_number": 5.68, "oxygen_bond_angstrom": 2.462, "share_of_its_oxygens_on_Si": 0.36, "share_of_its_oxygens_on_Hf": 1.0}}, "Si_O_Si_bridges": 41, "oxygens_on_one_Si": 15, "O_O_bonds": 0}, "structure_from_the_learned_potentials": {"cell_angstrom": [10.5, 10.5, 28.0], "elements": "Si O O O O Si Si O O O Si O Si O O Si Si O Si Si O O O O O O O Si O O Si O O O O O O O Si O Si Si O O Si O Si O O O O Si O O O O Si O O O Si O O Si O O Si O O Si Si Si O Hf Hf O O O O O O O O Hf O Hf O O O O O Hf O Hf O Hf O O O O O Hf Hf O O Hf Hf O O O O O Hf Hf O O O O Hf Hf O O O O Hf Hf O O O O Hf Hf O O Hf Hf O Hf Hf O O O Hf O O O O Ca Ca O O La La", "tags": "000001011011011100101010101100101100001101100101011011011110000110100100221222121111112221212121122121112212111222111122122112111222222112212211111111111", "positions_angstrom": [[2.89, 8.423, 5.873], [7.888, 6.806, 6.221], [8.286, 2.009, 7.199], [9.665, 8.575, 5.725], [4.387, 8.602, 5.297], [2.266, 4.685, 16.886], [6.776, 9.222, 8.754], [4.354, 3.834, 9.559], [0.843, 4.694, 12.627], [8.072, 8.752, 7.89], [6.544, 8.388, 15.534], [0.127, 6.204, 10.462], [1.938, 3.24, 6.94], [7.335, 10.433, 9.615], [9.287, 7.655, 12.874], [9.388, 5.282, 9.94], [1.843, 8.073, 8.414], [3.144, 2.26, 6.46], [8.093, 6.588, 12.438], [1.388, 6.0, 6.414], [5.738, 1.912, 10.669], [4.971, 0.527, 5.708], [2.359, 9.735, 12.063], [1.742, 9.541, 5.515], [7.734, 1.313, 14.972], [8.966, 5.626, 8.409], [8.28, 5.685, 11.068], [6.844, 0.508, 13.899], [0.643, 9.047, 7.873], [0.4, 2.81, 6.636], [9.756, 2.095, 10.074], [2.182, 4.626, 6.177], [4.253, 7.846, 11.518], [7.59, 0.713, 12.458], [7.006, 9.18, 5.462], [5.868, 2.868, 6.152], [1.496, 6.551, 7.946], [10.315, 5.756, 6.117], [2.719, 8.295, 11.481], [6.24, 8.074, 9.759], [8.16, 8.385, 6.296], [7.021, 0.861, 10.923], [7.558, 1.238, 17.878], [10.125, 0.452, 6.245], [8.85, 5.644, 6.786], [0.134, 1.466, 11.301], [0.329, 9.528, 6.335], [2.101, 8.299, 9.959], [4.987, 1.571, 8.211], [9.945, 3.733, 9.992], [1.807, 7.161, 12.232], [9.874, 1.693, 7.217], [8.212, 1.946, 10.425], [5.723, 9.984, 11.48], [2.157, 7.042, 5.437], [6.738, 7.471, 12.229], [5.77, 8.365, 11.288], [2.468, 5.166, 10.608], [10.109, 10.156, 13.92], [5.635, 9.435, 7.627], [4.702, 1.822, 6.619], [6.578, 3.609, 8.513], [3.113, 8.473, 7.49], [1.295, 5.799, 11.514], [2.561, 2.575, 10.976], [1.97, 3.516, 8.525], [2.793, 3.753, 9.899], [10.328, 1.296, 8.702], [8.047, 4.34, 6.322], [5.461, 2.725, 9.271], [7.188, 3.207, 7.044], [5.518, 9.542, 6.014], [3.476, 2.128, 20.875], [10.475, 0.658, 22.268], [9.496, 8.459, 14.841], [6.971, 2.128, 20.88], [5.22, 4.615, 22.645], [5.226, 7.057, 22.696], [5.216, 8.402, 19.084], [5.227, 9.865, 22.641], [6.965, 9.417, 14.298], [2.254, 5.625, 15.562], [8.602, 8.971, 18.984], [3.575, 9.565, 18.418], [0.359, 7.417, 15.708], [0.005, 3.02, 18.41], [10.472, 4.656, 20.688], [10.47, 7.379, 20.883], [10.481, 9.907, 20.684], [10.469, 1.067, 18.545], [1.728, 9.862, 22.639], [6.504, 5.434, 15.234], [3.473, 4.657, 20.689], [3.738, 2.175, 18.28], [10.473, 2.131, 20.882], [6.99, 3.14, 17.659], [1.62, 8.552, 18.7], [3.474, 7.377, 20.885], [8.721, 4.616, 22.643], [2.966, 5.772, 17.925], [6.978, 7.375, 20.876], [9.628, 1.118, 15.294], [2.025, 7.281, 16.802], [1.966, 3.092, 19.049], [1.728, 1.804, 22.691], [3.476, 0.658, 22.266], [1.209, 2.698, 12.583], [8.72, 7.06, 22.703], [2.763, 2.176, 13.691], [4.977, 0.541, 18.781], [5.331, 1.118, 13.903], [3.48, 9.902, 20.684], [6.974, 5.909, 22.272], [8.722, 3.246, 21.17], [0.683, 4.725, 17.304], [7.946, 7.519, 15.721], [5.254, 2.256, 16.7], [7.926, 4.079, 16.029], [6.972, 0.66, 22.27], [8.723, 8.495, 21.168], [5.531, 7.211, 15.144], [1.721, 4.612, 22.644], [8.728, 9.868, 22.636], [3.412, 8.555, 16.688], [4.342, 2.607, 14.97], [1.723, 8.493, 21.167], [9.785, 9.858, 16.446], [5.306, 3.381, 19.042], [10.16, 2.598, 16.49], [5.221, 1.809, 22.698], [5.223, 3.248, 21.17], [5.226, 8.494, 21.169], [1.717, 7.054, 22.697], [6.974, 9.905, 20.687], [10.469, 5.908, 22.273], [6.801, 10.091, 18.536], [2.987, 3.28, 16.571], [1.724, 3.246, 21.168], [3.471, 5.907, 22.275], [6.265, 9.3, 16.802], [8.722, 1.808, 22.697], [6.975, 4.653, 20.688], [10.353, 9.722, 18.428], [8.621, 3.462, 18.96], [10.296, 2.534, 13.958], [7.961, 5.569, 13.708], [5.207, 4.212, 14.413], [3.939, 0.88, 12.01], [0.046, 9.683, 11.845], [6.038, 5.137, 17.194], [2.636, 0.63, 17.724], [9.986, 4.618, 15.121], [5.084, 5.907, 18.977]]}, "structure_after_r2SCAN": {"cell_angstrom": [10.5, 10.5, 28.0], "elements": "Si O O O O Si Si O O O Si O Si O O Si Si O Si Si O O O O O O O Si O O Si O O O O O O O Si O Si Si O O Si O Si O O O O Si O O O O Si O O O Si O O Si O O Si O O Si Si Si O Hf Hf O O O O O O O O Hf O Hf O O O O O Hf O Hf O Hf O O O O O Hf Hf O O Hf Hf O O O O O Hf Hf O O O O Hf Hf O O O O Hf Hf O O O O Hf Hf O O Hf Hf O Hf Hf O O O Hf O O O O Ca Ca O O La La", "tags": "000001011011011100101010101100101100001101100101011011011110000110100100221222121111112221212121122121112212111222111122122112111222222112212211111111111", "positions_angstrom": [[2.89, 8.423, 5.873], [7.888, 6.806, 6.221], [8.286, 2.009, 7.199], [9.665, 8.575, 5.725], [4.387, 8.602, 5.297], [2.073, 4.732, 16.818], [6.776, 9.222, 8.754], [4.339, 3.849, 9.546], [0.799, 4.708, 12.585], [8.072, 8.752, 7.89], [6.371, 8.421, 15.448], [0.101, 6.214, 10.446], [1.938, 3.24, 6.94], [7.33, 10.42, 9.631], [9.202, 7.672, 12.827], [9.371, 5.28, 9.938], [1.843, 8.073, 8.414], [3.144, 2.26, 6.46], [8.02, 6.601, 12.394], [1.388, 6.0, 6.414], [5.706, 1.928, 10.653], [4.971, 0.527, 5.708], [2.317, 9.752, 12.05], [1.742, 9.541, 5.515], [7.626, 1.34, 14.973], [8.966, 5.626, 8.409], [8.241, 5.691, 11.037], [6.722, 0.571, 13.885], [0.643, 9.047, 7.873], [0.4, 2.81, 6.636], [9.724, 2.084, 10.065], [2.182, 4.626, 6.177], [4.209, 7.846, 11.502], [7.492, 0.775, 12.462], [7.006, 9.18, 5.462], [5.868, 2.868, 6.152], [1.496, 6.551, 7.946], [10.315, 5.756, 6.117], [2.682, 8.309, 11.484], [6.21, 8.078, 9.74], [8.16, 8.385, 6.296], [6.976, 0.87, 10.914], [7.351, 1.27, 17.82], [10.125, 0.452, 6.245], [8.85, 5.644, 6.786], [0.094, 1.435, 11.284], [0.329, 9.528, 6.335], [2.078, 8.306, 9.957], [4.987, 1.571, 8.211], [9.923, 3.726, 10.001], [1.76, 7.181, 12.224], [9.874, 1.693, 7.217], [8.182, 1.945, 10.41], [5.662, 10.002, 11.444], [2.157, 7.042, 5.437], [6.677, 7.488, 12.194], [5.715, 8.382, 11.258], [2.457, 5.214, 10.58], [10.006, 10.186, 13.868], [5.635, 9.435, 7.627], [4.702, 1.822, 6.619], [6.578, 3.609, 8.513], [3.113, 8.473, 7.49], [1.273, 5.818, 11.495], [2.514, 2.624, 10.98], [1.97, 3.516, 8.525], [2.778, 3.786, 9.9], [10.328, 1.296, 8.702], [8.047, 4.34, 6.322], [5.446, 2.741, 9.262], [7.188, 3.207, 7.044], [5.518, 9.542, 6.014], [3.244, 2.186, 20.792], [10.244, 0.716, 22.185], [9.334, 8.51, 14.797], [6.74, 2.186, 20.797], [4.989, 4.673, 22.562], [4.995, 7.114, 22.613], [4.988, 8.455, 19.0], [4.996, 9.923, 22.558], [6.807, 9.47, 14.237], [2.037, 5.642, 15.476], [8.375, 9.019, 18.908], [3.347, 9.613, 18.327], [0.166, 7.405, 15.604], [-0.212, 3.077, 18.338], [10.241, 4.714, 20.605], [10.238, 7.437, 20.8], [10.249, 9.965, 20.601], [10.227, 1.12, 18.445], [1.497, 9.92, 22.556], [6.338, 5.46, 15.147], [3.241, 4.714, 20.606], [3.53, 2.22, 18.22], [10.242, 2.188, 20.799], [6.792, 3.17, 17.569], [1.397, 8.59, 18.611], [3.242, 7.435, 20.802], [8.49, 4.673, 22.56], [2.796, 5.823, 17.833], [6.746, 7.433, 20.794], [9.529, 1.161, 15.233], [1.812, 7.319, 16.736], [1.74, 3.118, 18.974], [1.496, 1.862, 22.608], [3.245, 0.716, 22.183], [1.107, 2.709, 12.553], [8.488, 7.118, 22.62], [2.614, 2.147, 13.678], [4.75, 0.578, 18.709], [5.219, 1.191, 13.874], [3.248, 9.96, 20.602], [6.742, 5.967, 22.189], [8.49, 3.303, 21.087], [0.494, 4.794, 17.264], [7.773, 7.564, 15.656], [5.064, 2.286, 16.646], [7.745, 4.125, 15.964], [6.741, 0.718, 22.188], [8.492, 8.553, 21.085], [5.376, 7.246, 15.011], [1.49, 4.67, 22.561], [8.496, 9.926, 22.553], [3.182, 8.592, 16.593], [4.171, 2.647, 14.925], [1.492, 8.551, 21.084], [9.612, 9.885, 16.382], [5.101, 3.43, 18.958], [10.013, 2.668, 16.41], [4.99, 1.866, 22.615], [4.991, 3.305, 21.087], [4.995, 8.551, 21.086], [1.486, 7.112, 22.614], [6.743, 9.963, 20.604], [10.237, 5.966, 22.19], [6.578, 10.132, 18.456], [2.802, 3.33, 16.508], [1.493, 3.304, 21.085], [3.239, 5.965, 22.192], [6.06, 9.32, 16.721], [8.49, 1.866, 22.614], [6.743, 4.711, 20.606], [10.128, 9.776, 18.379], [8.397, 3.504, 18.884], [10.166, 2.586, 13.89], [7.843, 5.584, 13.655], [5.046, 4.228, 14.337], [3.866, 0.914, 11.984], [-0.003, 9.656, 11.824], [5.846, 5.191, 17.099], [2.433, 0.683, 17.62], [9.842, 4.678, 15.053], [4.936, 5.96, 18.908]]}, "run_times": ["melt and quench of 2 cells with the learned potential PET-MAD, 64 runs (153 atoms): 2,078 to 5,791 s each on 4 vCPUs (AMD EPYC, Intel Xeon).", "r²SCAN relaxation, 127 runs (153 atoms): 92 to 796 s each on 16 vCPUs (AMD EPYC, Intel Xeon).", "HSE06 single point, 4 runs (153 atoms): 467 to 1,190 s each on 16 vCPUs (AMD EPYC, Intel Xeon)."]}